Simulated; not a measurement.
{"formula": "Ag2MnSiSe4", "space_group": "Pmn2_1", "property": "refractive index and optical absorption", "method": {"name": "r²SCAN+rVV10 by independent particles, moved to HSE06's gap, without excitons, local fields, phonons or spin–orbit coupling", "program": "dft", "known_error": "We have no test on magnets, and in our tests on 54 other crystals with direct gaps over 1.2 eV, it missed the refractive index measured below the gap by 3% on average."}, "notes": ["In a magnet one shift for all transitions is crude, and those within an ion's own shell, which colour many such crystals, are missing.", "The onsets share the error of HSE06's gap. In our tests on eight chalcogenides of divalent manganese, HSE06 missed the measured gap by 0.3 eV on average, and was about 1 eV too narrow in the one oxide.", "The remaining notes are on the crystal's structure and ground state.", "Without a U, the gap in r²SCAN+rVV10 of a compound with moments on an open d shell can be several times too narrow.", "r²SCAN+rVV10 can choose the wrong magnetic order, or give one to a crystal that really has none."], "caution": "Some of these results are doubtful; see the notes after them.", "values": {"refractive_index_at_long_wavelengths": 2.56, "electronic_permittivity": 6.54, "refractive_index_at_589_nm": 2.83, "refractive_index_at_589_nm_by_polarisation": {"along a": 2.82, "along b": 2.81, "along c": 2.88}, "birefringence_at_long_wavelengths": 0.097, "birefringence_at_589_nm": 0.067, "abbe_number": null, "onset_of_direct_absorption_at_1_per_μm_eV": 2.18, "onset_above_band_gap_eV": 0.17, "onset_of_direct_absorption_at_10_per_μm_eV": 3.15, "direct_absorption_at_589_nm_per_μm": 0.72, "efficiency_of_an_ideal_solar_cell_0.5_μm_thick_by_direct_absorption_percent": 18.3}, "structure": {"cell": {"a": 7.882, "b": 7.256, "c": 6.802}, "sites": [["Ag", "4b", 0.2633, 0.1854, 0], ["Mn", "2a", 0, 0.6453, 0.0345], ["Si", "2a", 0, 0.3249, 0.524], ["Se", "2a", 0, 0.3326, 0.1891], ["Se", "2a", 0, 0.61, 0.6617], ["Se", "4b", 0.2364, 0.1645, 0.6206]], "relaxed_in": "r²SCAN+rVV10", "starting_structure": "a calculated one from the Materials Project"}, "ground_state": {"method": "r²SCAN+rVV10", "program": "dft", "energy_above_hull_meV_per_atom": 25, "magnetic_order": "antiferromagnetic"}, "notes_on_the_results": {"notes": ["Every transition is moved up by 0.61 eV, which makes the least direct gap 2.02 eV, as in HSE06. That is also its band gap, to within 0.02 eV.", "The transition across r²SCAN+rVV10's least direct gap is allowed: its Kane energy 2|p|²/m is 1.41 eV, as a mean over polarisations (4.2 along a, 0.00 along b and 0.01 along c). That is summed over the 2 transitions within about 0.03 eV of the lowest.", "Some polarisation reaches 1 per μm at 2.05 eV, and at 2.38 eV all of them do, a spread of 0.33 eV. By axis, it is first reached at 2.05 eV along a, 2.38 eV along b and 2.25 eV along c.", "Up to 9 eV, the mean ε₂, smoothed by 0.1 eV, has peaks of 8.0 at 4.6 eV and 7.7 at 7.5 eV.", "Light of 589 nm lies above the direct gap, so the index there is the real part of a complex one, which we haven't tested and which can change fast with the wavelength. The mean index rises by 0.1948 from 656 to 486 nm, for an Abbe number of 9.4, which doesn't count, since the crystal absorbs at or near those wavelengths.", "Sunlight (AM1.5G) offers 14.4 mA/cm² above the band gap of 2.01 eV, of which a film 500 nm thick on a mirror, with no reflection at its front, absorbs 11.7. With only the radiative loss of a perfect absorber with that gap, a film's efficiency would be 18.3%."]}, "run_times": {"this_property": ["HSE06 single point with band energies (32 atoms, 8 k-points, bands at 5 k-points, spin-polarised): 2.6 min on 32 vCPUs (AMD EPYC).", "r²SCAN+rVV10 single point with independent-particle optics (32 atoms, 54 k-points, 404 bands, k·p interpolation between the k-points, spin-polarised): 4.9 min on 16 vCPUs (AMD EPYC).", "r²SCAN+rVV10 single point with independent-particle optics (32 atoms, 54 k-points, 1 k-point for the optics, 67 empty bands, spin-polarised): 3.2 min on 16 vCPUs (AMD EPYC).", "Together these used 3.6 vCPU-hours."]}}